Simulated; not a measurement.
{"formula": "CuZnCr4Se8", "space_group": "F-43m", "property": "electric field gradients and quadrupole couplings", "method": {"name": "r²SCAN", "program": "dft", "known_error": "In our tests on 74 crystals, none a known magnet or with a U, 83 quadrupole couplings lay typically 10% from the measured ones, but small ones can be far off, and in four salts with nearly degenerate d orbitals Fe's Mössbauer splittings were mostly 1.6 to 3 times too large."}, "notes": ["The gradients are for atoms at rest. Vzz is the tensor's principal value of largest size. A coupling is the size of eQVzz/h, for the isotope's tabulated quadrupole moment Q (Stone, IAEA, INDC(NDS)-0833, 2021). A site's number counts its element's sites in the structure's order.", "The gradients are those of the magnetic state, whose order, uneven filling of the orbitals or slight distortion can give a site a gradient or an asymmetry that the structure's symmetry forbids. Where it makes a site's atoms differ, the largest is given. An NQR line leaves out the hyperfine field of that order, which would split it.", "The remaining notes are on the crystal's structure and ground state.", "Without a U, r²SCAN can turn an insulating sulfide or selenide with moments into a metal, as r²SCAN did GaV₄S₈ in our tests, though most such metals had no gap in HSE06 either.", "r²SCAN can give a metal moments that are too large, or that the real one lacks, and can choose the wrong order."], "caution": "Some of these results are doubtful; see the notes after them.", "values": {"sites": {"Cu": {"Vzz_1e21_V_per_m2": 0.0}, "Zn": {"Vzz_1e21_V_per_m2": 0.0}, "Cr": {"Vzz_1e21_V_per_m2": -0.54, "asymmetry": 0.0, "Vzz_axis": "along ⟨111⟩", "isotope": "53Cr", "quadrupole_coupling_size_MHz": 1.97, "highest_NQR_line_MHz": 0.985}, "Se1": {"Vzz_1e21_V_per_m2": 6.43, "asymmetry": 0.0}, "Se2": {"Vzz_1e21_V_per_m2": 2.7, "asymmetry": 0.0}}}, "structure": {"cell": {"a": 10.459}, "sites": [["Cu", "4a", 0, 0, 0], ["Zn", "4c", 0.25, 0.25, 0.25], ["Cr", "16e", 0.6265, 0.6265, 0.6265], ["Se", "16e", 0.3843, 0.3843, 0.3843], ["Se", "16e", 0.8677, 0.8677, 0.8677]], "relaxed_in": "r²SCAN", "starting_structure": "a calculated one from the Materials Project"}, "ground_state": {"method": "r²SCAN", "program": "dft", "energy_above_hull_meV_per_atom": 5, "magnetic_order": "ferromagnetic"}, "notes_on_the_results": {"notes": ["Among the atoms of Cr, Vzz lies along 4 different directions.", "By Löwdin's projections, Cr's d orbitals hold 4.74 electrons, and dxy + dx²−y² − (dxz + dyz)/2 − dz² is −0.03, with z along the axis of Vzz. These counts move charge from anions to cations, so they compare only between sites with like neighbours, and to about 0.03 electron. A positive imbalance makes Vzz more positive, but uneven p orbitals, which aren't counted, often outweigh it.", "At Se1 and Se2, a coarser mesh of k-points may change the gradient by up to a quarter, or by 0.04 × 10²¹ V/m² where it is small.", "The remaining notes are on the crystal's structure and ground state.", "The ground state's Fermi level lies about 0.3 eV below a gap of about 0.6 eV, with 1 hole between them for every 14 atoms."]}, "run_times": {"this_property": ["r²SCAN single point with electric field gradients (14 atoms, 9×9×9 k-mesh, spin-polarised): 61 s on 16 vCPUs (AMD EPYC).", "r²SCAN single point with electric field gradients (14 atoms, 7×7×7 k-mesh, spin-polarised): 2.1 min on 4 vCPUs (AMD EPYC).", "r²SCAN single point (14 atoms, 8×8×8 k-mesh, spin-polarised): 48 s on 16 vCPUs (AMD EPYC).", "Together these used 37 vCPU-minutes."]}}